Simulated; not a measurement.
{"formula": "MnCrWO6", "space_group": "P-1", "property": "magnetic ground state among collinear orders", "method": {"name": "r²SCAN+U (U = 1.7 eV on Mn, 1 eV on Cr and 3 eV on W)", "program": "dft", "known_error": "On oxides and halides with a U in our tests, it told rightly whether a magnet has a net moment or is an antiferromagnet in 158 of 184, missed measured ordered moments by 0.3 μB on average, and gave an order to 10 of 11 that really have none. Its competing phases and elements may have used any of our builds. Put on one zero, their energies agreed within 0.13 meV per atom in nine of ten, but about one magnetic run in fifty ended in another state."}, "notes": ["The moments are spins alone, and a site's is that within a sphere whose radius is about 0.4 of its atom's shortest bond.", "A label such as Mn2 counts that element's sites, in the structure's order.", "The values with spin–orbit coupling rest on a further run, with no atom moved and the spins started along c. All the others leave it out.", "In our tests on oxides, the gap in r²SCAN with a U missed measured ones by 0.5 eV on average, and was about as often too wide as too narrow.", "With a U, an order of the d orbitals can distort a crystal far more than it really does."], "caution": "Some of these results are doubtful; see the notes after them.", "values": {"magnetic_order": "antiferromagnetic", "kind_of_order_is_decided_in_this_method": true, "net_moment_μB_per_formula_unit": 0.0, "site_moments_μB": {"Mn2": [3.43, -3.43], "Mn1": [3.5, -3.5], "Cr": [2.32, -2.32]}, "with_spin_orbit": {"sizes_of_spin_moments_μB": {"Mn": 3.47, "Cr": 2.32}}, "without_it_on_the_same_k_points": {"sizes_of_spin_moments_μB": {"Mn": 3.47, "Cr": 2.32}}, "list_of_orders_from_another_structure_or_filling": [{"order": "parallel spins", "energy_meV_per_magnetic_atom": 0}, {"order": "spins opposed in 1/3 of the Cr–Mn pairs at 3.64 Å and 2/3 of the Cr–Cr pairs at 5.31 Å", "energy_meV_per_magnetic_atom": 27}, {"order": "the ground state's order (spins opposed in half of the Cr–Mn pairs at 3.64 Å and 2/3 of the Cr–Cr pairs at 5.31 Å)", "energy_meV_per_magnetic_atom": 31}, {"order": "Cr opposed to Mn (spins opposed in all of the Cr–Mn pairs at 3.64 Å and none of the Cr–Cr pairs at 5.31 Å)", "energy_meV_per_magnetic_atom": 102}]}, "structure": {"cell": {"a": 4.931, "b": 4.933, "c": 8.873, "alpha": 92.01, "beta": 92.41, "gamma": 118.11}, "sites": [["Mn", "1a", 0, 0, 0], ["Mn", "1b", 0, 0, 0.5], ["Cr", "2i", 0.3328, 0.666, 0.2502], ["W", "2i", 0.3358, 0.6631, 0.7497], ["O", "2i", 0.0028, 0.6643, 0.3712], ["O", "2i", 0.015, 0.6781, 0.868], ["O", "2i", 0.321, 0.9863, 0.6311], ["O", "2i", 0.3352, 0.9969, 0.1293], ["O", "2i", 0.3572, 0.3689, 0.8677], ["O", "2i", 0.3689, 0.3552, 0.368]], "relaxed_in": "r²SCAN+U (U = 1.7 eV on Mn, 1 eV on Cr and 3 eV on W)", "starting_structure": "a calculated one from the Alexandria database"}, "ground_state": {"method": "r²SCAN+U", "program": "dft", "energy_above_hull_meV_per_atom": 76}, "notes_on_the_results": {"notes": ["By their coarse meshes of k-points, the list's energies can be several meV off.", "The runs in the list of orders had another structure, spin state or filling of the orbitals than the ground state, so their energies don't measure the coupling of its spins.", "The crystal's structure is within 0.1 Å of space group C2/c.", "The crystal's relaxation began in space group P-31c with 18 atoms in the primitive cell, and didn't keep that symmetry.", "Spins are parallel out to 3.54 Å, and opposed in all of the Cr–Mn2 pairs at 3.59 Å and in all at 3.76 Å.", "This is the lowest state found from ten collinear starts. The list's distances and energies, per Mn or Cr atom, are from rougher runs with fewer k-points, on the structure to which parallel spins first relaxed. With the two compared states relaxed and with the full k-points, this state lies 11.9 meV per Mn or Cr atom below parallel spins. The list leaves out further states, from +36 up.", "This order ends lower than in the list, after a relaxation that strains the crystal by up to 4.4% and shifts atoms by up to 0.11 Å.", "Parallel spins gain 78 meV per Mn or Cr atom by a distortion that changes the crystal's symmetry, to which an opposed order led, and the comparison allows for that.", "The electrons with a U may settle in several states, and this is the lowest that a search found in this cell. The orbitals with a U have less symmetry than the starting structure, and the atoms were free to follow."]}}